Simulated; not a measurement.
{"formula": "BaNi2Sb2", "space_group": "I4/mmm", "property": "electric field gradients and quadrupole couplings", "method": {"name": "r²SCAN", "program": "our DFT code", "known_error": "In our tests on 74 crystals, 83 quadrupole couplings of various elements lay typically 10% from the measured ones, and within 25% four times in five, though small ones can be far off."}, "notes": ["The gradients are for atoms at rest. Vzz is the tensor's principal value of largest size. A coupling is the size of eQVzz/h, for the isotope's tabulated quadrupole moment Q (Stone, IAEA, INDC(NDS)-0833, 2021).", "Spin–orbit coupling is left out, which can move the gradients at and beside Sb. In our tests it moved some heavy elements' by next to nothing, and Bi's in Bi₂Se₃ by over half.", "The gradient at Ni is less sure than the known error says. In our repeats of gradients over 0.3 × 10²¹ V/m² that passed our other checks, our DFT code's and VASP's sizes differed by over a quarter at 17 of 48 sites of Ni and 12 of 44 of Ir, against 4% of all others."], "caution": "Some of these results are doubtful; see the notes after them.", "values": {"sites": {"Ba": {"Vzz_1e21_V_per_m2": -2.87, "asymmetry": 0.0, "isotope": "137Ba", "quadrupole_coupling_size_MHz": 16.4, "highest_NQR_line_MHz": 8.19}, "Ni": {"Vzz_1e21_V_per_m2": 0.42, "asymmetry": 0.0, "isotope": "61Ni", "quadrupole_coupling_size_MHz": 1.66, "highest_NQR_line_MHz": 0.828}, "Sb": {"Vzz_1e21_V_per_m2": 19.6, "asymmetry": 0.0, "Vzz_axis": "along c", "isotope": "121Sb", "quadrupole_coupling_size_MHz": 258, "highest_NQR_line_MHz": 77.4}}}, "structure": {"cell": {"a": 4.51, "c": 11.284}, "sites": [["Ba", "2a", 0, 0, 0], ["Ni", "4d", 0, 0.5, 0.25], ["Sb", "4e", 0, 0, 0.3512]], "relaxed_in": "r²SCAN", "starting_structure": "a calculated one from the Open Quantum Materials Database"}, "ground_state": {"method": "r²SCAN", "program": "our DFT code", "energy_above_hull_meV_per_atom": 20, "magnetic_order": "none"}, "notes_on_the_results": {"notes": ["By Löwdin's projections, Sb's p orbital along the axis of Vzz holds 1.10 electrons, and the two across it 1.28 each on average. These counts move charge from anions to cations, so they compare only between sites with like neighbours, and to about 0.03 electron. In our tests an imbalance of under 0.2 electron followed the gradient poorly.", "At Ba and Ni, a coarser mesh of k-points may change the gradient by up to a quarter, or by 0.04 × 10²¹ V/m² where it is small.", "The remaining notes are on the crystal's structure and ground state.", "The crystal lies 20 meV per atom above another structure of this formula, one built by analogy with a form of BaNi₂As₂, in space group C2/m."]}, "run_times": {"this_property": ["Our DFT code, r²SCAN single point with electric field gradients (5 atoms, 3,888 k-points): 11 s on 16 vCPUs (AMD EPYC).", "Our DFT code, r²SCAN single point with electric field gradients (5 atoms, 1,600 k-points): 16 s on 4 vCPUs (AMD EPYC).", "Our DFT code, r²SCAN single point (5 atoms, 864 k-points): 16 s on 4 vCPUs (AMD EPYC).", "Together these used 5.1 vCPU-minutes."]}}